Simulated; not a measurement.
{"molecule": "V(NMe2)4", "what": "The cross section and rate for the ionisation of tetrakis(dimethylamido)vanadium by electrons, with its polarisability, in the gas", "formula": "C8H24N4V", "ligands": {"NMe2": "dimethylamido"}, "about": "Each species is calculated as one molecule in vacuum, in its lowest form found. Molecules are chosen to fill series, and some have never been made.", "series": ["The ions of M(NMe2)4, in the gas", "The ions of VX4, in the gas", "The ions of VCl₄₋ₙ(NMe2)ₙ, in the gas", "The ions of V(NMe2)ₙ, in the gas"], "method": {"structure": "The lowest form found of the neutral, a doublet, from starts that the learned potential OrbMol-v2 proposed. It was relaxed in ωB97X-D3(BJ), in PySCF.", "cross_section": "The binary-encounter-Bethe (BEB) model of Kim and Rudd (Phys. Rev. A 50, 3954), a formula with no fitted constant, on the binding and kinetic energies of Hartree–Fock orbitals from PySCF 2.15.1. Those are in def2-TZVP. The level with the largest share (46%) of the orbital that ωB97X-D3(BJ)'s ion lacks is moved to ωB97M-V's vertical ionisation energy, as is any that lies above that, and the others keep Hartree–Fock's energies, which are often too deep. The rates depend strongly on those levels, so they're rougher than the peak. It's the total over all the ions that a collision gives, but leaves out excitation followed by autoionisation. Orbitals of like energies are listed together. Atoms beyond Ne have that basis uncontracted, and SBKJC core potentials, after Huo and Kim (Chem. Phys. Lett. 319, 576). Ionisation from those cores is left out.", "on_G₀W₀'s_levels": "The same sum, on ωB97X-D3(BJ)'s orbitals in that basis, with their binding energies from PySCF's G₀W₀ (density-fitted, by analytic continuation), and with no level moved. Each estimates a band of the photoelectron spectrum, without spin–orbit coupling, though beyond about 20 eV a real band often breaks up into satellites. Levels that DFT puts deeper than 40 eV only keep DFT's energies, and are marked so. A level's make-up is Löwdin's, in the free atoms' orbitals. Each spin has levels of its own, which only roughly stand for the ion's multiplets.", "dipole_and_polarisability": "ωB97M-V without its VV10 term, in PySCF, with all electrons in x2c-TZVPPall and diffuse functions. The polarisability is the electronic part alone, from the dipole in small static fields."}, "checks_against_measurements": ["On 1 measured peak cross section of a transition metal's compound, BEB on Hartree–Fock's levels is off by 0.30 Å² (2.0%), but that is too few to judge. BEB on G₀W₀'s levels is off by 9.7%.", "The rates, and the cross sections away from the peak, aren't checked.", "On 23 measured first photoelectron bands of transition metals' compounds (mostly closed shells), G₀W₀ is off by a mean of 0.25 eV (2.6%) and at most 0.7 eV, which passes the limit of 5% that was set beforehand. Their deeper levels aren't checked.", "On 16 measured polarisabilities (of hydrides, halides, three metallocenes and OsO4), ωB97M-V is off by a mean of 0.31 Å³ (3.6%), which passes the limit of 6% that was set beforehand, as do its trends. It had no case like this one, so this counts as unchecked."], "vertical_ionisation_energy_eV": {"ωB97M-V": 6.9, "PBE0-D3(BJ)": 6.67, "r²SCAN-D4": 6.25, "B2GP-PLYP-D3(BJ)": 5.83}, "Hartree–Fock_orbitals_[binding_eV,kinetic_eV,electrons]": [[8.6, 44.9, 2], [9.0, 44.2, 2], [9.1, 39.4, 1], [9.6, 40.2, 1], [10.3, 44.0, 2], [12.4, 39.3, 2], [12.4, 48.7, 4], [12.8, 46.5, 2], [13.2, 79.9, 1, "moved to the ionisation energy"], [13.6, 33.5, 7], [14.1, 60.2, 1], [14.4, 27.4, 7], [14.4, 34.6, 1], [15.9, 34.4, 6], [16.4, 29.6, 7], [16.8, 26.7, 4], [16.8, 30.4, 4], [17.1, 61.5, 1], [17.5, 27.2, 2], [22.2, 40.4, 8], [25.6, 36.9, 8], [31.8, 47.5, 8], [55.2, 74.7, 2], [57.4, 75.3, 2], [59.4, 75.5, 2], [88.9, 41.5, 1], [91.5, 41.6, 1], [305.9, 436.0, 16], [422.3, 601.9, 8]], "BEB_cross_section_Å²": {"8 eV": 0.0881, "10 eV": 0.681, "12 eV": 1.87, "15 eV": 4.51, "20 eV": 11.5, "30 eV": 22.5, "50 eV": 32.0, "70 eV": 34.3, "100 eV": 33.8, "200 eV": 27.2, "500 eV": 16.2, "1000 eV": 9.83}, "its_peak": {"eV": 78, "Å²": 34.5}, "BEB_rate_coefficient_for_Maxwellian_electrons_m³_per_s": {"kT = 2 eV": {"value": 1.1e-15, "with_the_methods'_highest_and_lowest_ionisation_energies": [1.1e-15, 1.4e-15]}, "kT = 3 eV": {"value": 7.2e-15, "with_the_methods'_highest_and_lowest_ionisation_energies": [7.2e-15, 8.1e-15]}, "kT = 5 eV": {"value": 4.4e-14, "with_the_methods'_highest_and_lowest_ionisation_energies": [4.4e-14, 4.6e-14]}, "kT = 10 eV": {"value": 2.3e-13, "with_the_methods'_highest_and_lowest_ionisation_energies": [2.3e-13, 2.3e-13]}}, "on_G₀W₀'s_levels": {"G₀W₀_levels_[binding_eV,kinetic_eV,electrons,make-up]": [[7.2, 128.7, 1, "89% V 3d"], [7.7, 47.1, 4, "70% N 2p"], [8.1, 41.4, 2, "72% N 2p, 20% H 1s"], [9.0, 50.2, 2, "50% N 2p, 25% V 3d"], [10.9, 53.9, 4, "41% N 2p, 20% C 2p"], [11.0, 41.8, 2, "44% N 2p, 22% C 2p"], [11.3, 51.9, 2, "40% N 2p, 20% V 3d"], [12.7, 34.0, 8, "53% C 2p, 34% H 1s"], [13.5, 28.1, 8, "59% C 2p, 38% H 1s"], [14.6, 35.2, 6, "49% C 2p, 28% N 2p"], [14.9, 30.2, 6, "50% C 2p, 24% H 1s"], [14.9, 36.1, 2, "45% C 2p, 26% N 2p"], [15.3, 26.7, 4, "50% C 2p, 24% H 1s"], [15.3, 30.0, 4, "50% C 2p, 24% H 1s"], [15.9, 27.0, 2, "47% C 2p, 23% N 2p"], [19.5, 41.6, 8, "32% H 1s, 22% C 2p"], [22.5, 38.0, 8, "48% C 2s, 31% H 1s"], [26.8, 48.0, 8, "42% N 2s, 27% C 2s"], [47.3, 73.5, 2, "97% V 3p", "DFT's"], [48.9, 74.1, 4, "98% V 3p", "DFT's"], [75.9, 40.8, 2, "95% V 3s", "DFT's"], [279.8, 435.5, 16, "99% C 1s", "DFT's"], [391.3, 601.4, 8, "100% N 1s", "DFT's"]], "BEB_cross_section_Å²": {"8 eV": 0.155, "10 eV": 1.51, "12 eV": 3.24, "15 eV": 7.11, "20 eV": 16.0, "30 eV": 28.5, "50 eV": 38.5, "70 eV": 40.6, "100 eV": 39.5, "200 eV": 31.3, "500 eV": 18.4, "1000 eV": 11.2}, "its_peak": {"eV": 73, "Å²": 40.6}, "BEB_rate_coefficient_for_Maxwellian_electrons_m³_per_s": {"kT = 2 eV": 1.9e-15, "kT = 3 eV": 1.1e-14, "kT = 5 eV": 6.3e-14, "kT = 10 eV": 3e-13}, "agreement": "Its first level, at 7.22 eV, is 5% above ωB97M-V's vertical ionisation energy. Its peak is 18% above that on Hartree–Fock's levels, and its rate at kT = 3 eV is 59% above theirs."}, "in_ωB97M-V": {"dipole_moment_D": 0.0, "mean_polarisability_Å³": 27.5}, "atoms_in_ωB97X-D3(BJ)_Å": "V 0.000 0.000 0.000; C 1.651 2.299 0.594; N 0.355 1.664 0.732; C -0.413 2.191 1.843; H 2.255 2.212 1.518; H 1.547 3.379 0.368; H 2.218 1.834 -0.227; H -1.365 1.646 1.941; H -0.648 3.263 1.696; H 0.132 2.100 2.803; C 0.063 -1.769 2.286; N 0.716 -1.335 1.067; C 2.127 -1.663 1.037; H -0.991 -1.454 2.288; H 0.547 -1.344 3.188; H 0.090 -2.872 2.385; H 2.285 -2.759 1.058; H 2.591 -1.271 0.119; H 2.670 -1.234 1.903; C 0.713 1.018 -2.611; N 0.763 -0.096 -1.686; C 0.997 -1.365 -2.345; H -0.061 0.873 -3.391; H 0.482 1.950 -2.074; H 1.683 1.153 -3.130; H 0.231 -1.577 -3.118; H 0.975 -2.186 -1.613; H 1.985 -1.381 -2.847; C -2.715 0.837 -0.537; N -1.835 -0.233 -0.114; C -2.429 -1.546 -0.271; H -2.205 1.809 -0.449; H -3.630 0.874 0.087; H -3.038 0.716 -1.590; H -1.708 -2.328 0.013; H -2.744 -1.735 -1.316; H -3.326 -1.659 0.370", "run_times": ["ωB97X-D3(BJ) relaxations of a neutral species, with its vibrations, and its single points in four functionals and with spin–orbit coupling, and its ions at that structure, its Hartree–Fock orbitals and its dipole in small fields, in PySCF (37 atoms): 8,908 s on 16 vCPUs (AMD EPYC).", "ωB97X-D3(BJ) single points of a neutral and its cation, with the neutral's Hartree–Fock orbitals and G0W0 levels, in PySCF (37 atoms): 1,428 s on 16 vCPUs (Intel Xeon)."]}